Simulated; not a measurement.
{"formula": "La6PdIn2", "space_group": "P-62m", "property": "relaxed structure and formation energy", "method": {"name": "r²SCAN", "program": "dft", "known_error": "On alloys and other crystals with few anions or none in our tests, it missed measured formation enthalpies by 0.05 eV per atom and volumes by 1.5% on average. Its competing phases and elements may have used any of our builds. Put on one zero, their energies agreed within 0.13 meV per atom in nine of ten, but about one magnetic run in fifty ended in another state."}, "notes": ["A learned potential took the relaxation's first steps, and DFT finished it. No distortion of lower symmetry was looked for, except any that an order of spins or orbitals brings, so the crystal may be unstable against one.", "The hull is built from a list of measured and predicted phases of these elements, in the same method. Most of those were relaxed by a learned potential and then loosely by DFT, which in a few left the potential's cell as it was.", "In our tests the cohesive energies of 22 transition metals missed by 0.4 eV per atom on average, and a compound carries its elements' errors in proportion.", "The states at the Fermi level are averaged over about 0.1 eV.", "A label such as La1 counts that element's sites, in the structure's order.", "The formation energy is relative to double hcp La, fcc Pd (ferromagnetic in r²SCAN, unlike the real metal; the moments lower that metal by about 10 meV per Pd atom) and tetragonal In.", "Our list of phases has no other structure of this formula, so none was compared.", "r²SCAN can give a metal moments that are too large, or that the real one lacks, and can choose the wrong order."], "caution": "Some of these results are doubtful; see the notes after them.", "values": {"formation_energy_eV_per_atom": -0.501, "energy_above_hull_meV_per_atom": 26, "cohesive_energy_eV_per_atom": 4.11, "band_gap_eV": 0.0, "states_at_fermi_level_per_eV_per_atom": 0.94, "unenhanced_sommerfeld_coefficient_mJ_per_K2_per_mol_of_atoms": 2.21, "density_g_per_cm3": 6.65, "volume_Å3_per_atom": 32.45, "magnetic_order": "ferromagnetic", "kind_of_order_is_decided_in_this_method": false, "net_moment_μB_per_formula_unit": 1.23, "dimensions_of_bonding": 3, "is_polar": false, "nearest_neighbours_Å": {"La–Pd": 3.0, "La–In": 3.43}, "neighbours": {"La1": "4 In at 3.43 Å, 1 Pd at 3.73 Å and 8 La (2 at 3.79, 4 at 3.81 and 2 at 3.98 Å)", "La2": "2 Pd at 3.00 Å (83° apart), 2 In at 3.55 Å and 10 La at 3.79 to 3.98 Å", "Pd": "9 La (6 at 3.00 and 3 at 3.73 Å)", "In": "9 La (6 at 3.43 and 3 at 3.55 Å)"}, "shortest_distances_of_other_pairs_Å": {"Pd–Pd": 3.98, "In–In": 3.98}, "lowest_mixture_of_other_formulas": [{"formula": "La3In", "space_group": "P6_3/mmc", "share_of_atoms": 0.556, "formation_energy_eV_per_atom": -0.392, "structure_is_by_analogy": true}, {"formula": "La5In3", "space_group": "I4/mcm", "share_of_atoms": 0.222, "formation_energy_eV_per_atom": -0.547, "structure_is_by_analogy": true}, {"formula": "LaPd", "space_group": "Cmcm", "share_of_atoms": 0.222, "formation_energy_eV_per_atom": -0.844, "structure_is_from": "the Materials Project"}], "energy_above_that_mixture_meV_per_atom": 26}, "structure": {"cell": {"a": 9.2, "c": 3.984}, "sites": [["La", "3f", 0.4052, 0, 0], ["La", "3g", 0.7559, 0, 0.5], ["Pd", "1a", 0, 0, 0], ["In", "2d", "1/3", "2/3", 0.5]], "relaxed_in": "r²SCAN", "before_relaxation": {"source": "a calculated one from the Alexandria database", "space_group": "P-62m", "cell": {"a": 9.159, "c": 3.922}, "sites": [["La", "3f", 0.4005, 0, 0], ["La", "3g", 0.7505, 0, 0.5], ["Pd", "1a", 0, 0, 0], ["In", "2d", "1/3", "2/3", 0.5]]}}, "notes_on_the_results": {"notes": ["A rougher run with slight opposed spins ended close enough in energy to parallel spins that those may not be the lowest, so the kind of order isn't decided.", "The La₃In in the mixture lies 6 meV per atom below a measured form, which is in space group Pm-3m (COD 1538828).", "The relaxed crystal is itself among the listed phases, one from Alexandria.", "In its magnetic order, a distortion shifts atoms by up to 0.04 Å, which is averaged out in the structure that is given."]}, "run_times": {"relaxation_and_ground_state": ["The learned potential PET-MAD, first guess at the structure, which DFT may not use (9 atoms): 14 s on 4 vCPUs (AMD EPYC).", "r²SCAN single point, 8 runs (9 atoms): from 20 s (144 k-points, light settings) to 2.8 min (144 k-points, spin-polarised, light settings) on 4 vCPUs (Intel Xeon), summing to 14 min.", "r²SCAN single point, 3 runs (spin-polarised): from 32 s (18 atoms, 80 k-points, light settings) to 2.0 min (18 atoms, 72 k-points, light settings) on 16 vCPUs (AMD EPYC), summing to 3.1 min.", "r²SCAN relaxation, 5 runs (9 atoms): from 18 s (432 k-points, 5 steps) to 3.2 min (288 k-points, spin-polarised, 3 steps) on 16 vCPUs, summing to 8.3 min.", "r²SCAN relaxation (9 atoms, 144 k-points, 5 steps): 60 s on 4 vCPUs (Intel Xeon).", "r²SCAN single point with band energies (9 atoms, 288 k-points, bands at 144 k-points, spin-polarised): 81 s on 16 vCPUs (AMD EPYC).", "Together these used 4.4 vCPU-hours."]}}